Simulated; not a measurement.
{"film": "organosilicate glass (SiCOH) with one methyl group to each Si", "guest": "Ge", "charge": "0", "method": "Plane-wave PAW DFT in our DFT code, at Γ, in fixed periodic cells with one added atom of the guest. Many starts were proposed by a learned potential, and r²SCAN found every structure here, with a cutoff of 330 eV, coarse grids and a held total spin. Energies are single points at those structures, with a free spin and the program's search for lower electronic states, in r²SCAN, r²SCAN+rVV10 and PBEsol at 570 eV, and in HSE06 and DD-PBE0 at 510 eV. (The cutoffs are smooth, and the program's warnings quote their upper ends, 10% higher.) Another method may prefer another site, spin or path than r²SCAN's. DD-PBE0 is PBE0 with 1/ε∞ of exact exchange, here 0.47. A full shell with a wide gap was tested for a magnetic state only in r²SCAN. There is no spin–orbit coupling, and no thermal or zero-point term. A cell's highest filled and lowest empty Kohn–Sham levels are given where they lie at the guest, shifted for its images, which can put them outside the gap.", "cells": "The film is modelled by 5 periodic cells, with no surface, which were chosen from 12 for a low energy and a wide gap. Each was built from chosen groups, with no dangling bond, by Wooten, Winer and Weaire's bond switching on our own rough springs, at a chosen 1.3 g/cm³, so its chemistry is assumed, and a deposited film has more defects. The learned potential PET-MAD-S 1.6 then relaxed each, with or without a brief anneal, and kept whichever of 70 or more local disturbances lowered it, and r²SCAN+rVV10 relaxed it to zero stress. This record uses 3 of them.", "check_against_measurements": "This film and charge haven't been checked. In the method's main check, which it missed, singly charged ions' barriers in SiO₂ and As₂Se₃ were about a quarter too low. Six looser comparisons were from 56% too low to 31% too high, and four disputed or doubtful measurements were missed by factors of 2 to 9.", "known_errors": "Cells' barriers scatter by a median 21% of their mean. A missed chain leaves a barrier too high, and a missed site too low. Searched twice as hard from another seed, 11 barriers under 2.8 eV moved by a mean of 7% (37% at worst). Higher ones are usually too high: 11 moved by a mean of 12% (39% at worst), mostly downwards. The RPA, at r²SCAN's structures, differed from 113 full shells' barriers by a mean of 4%, and VASP's r²SCAN from 14 barriers by 1%. In cells four times as large, 9 barriers at charge +1 moved by a mean of 1.4%, and 3 other saddles weren't found again. Real films have rarer and deeper traps, and other defects, than a few small cells do.", "film_alone": {"atoms_in_a_cell": {"Si": 22, "C": 22, "O": 33, "H": 66}, "density_g_per_cm3": 1.5, "r²SCAN_permittivity_at_Γ_as_a_median_of_three_cells": {"static": 3.07, "optical": 2.14}, "gap_at_Γ_eV": {"r²SCAN": 6.06, "r²SCAN+rVV10": 5.91, "PBEsol": 5.47, "HSE06": 6.88, "DD-PBE0": 9.55}}, "definitions": "A cell's barrier is the highest top on the lowest chain of hops found that takes the guest from its lowest site to a site at least 10 Å away, and counts from the lowest site. The search, in r²SCAN, pulled the guest from the low sites in many directions, ran elastic bands between some of them, converged the saddles that mattered, and relaxed to both sides of each. The other methods were run only at the first site and r²SCAN's one or two highest tops, so they can miss their own highest. It's that atom's own barrier, with no field and no other defect. The charge is the whole cell's, and the barrier has no correction for its images. The film's strain energy is that of its atoms as they stand, with the guest taken away, over the untouched film. Its lasting change compares the last site with the first, each emptied and relaxed. Two of the film's atoms count as bonded up to 0.33 Å over their covalent radii's sum, unless both are Si, Ge, B or P and they share two or more N, O or C neighbours. A bond is listed as broken or made only if their distance also changes by over 0.5 Å, and a metal's contacts with metals, Si or Ge aren't listed.", "this_charge's_mean_energy_over_the_stablest_at_mid-gap_eV": {"r²SCAN": 0.0, "HSE06": 0.0}, "mean_barrier_eV": {"r²SCAN": 2.83, "r²SCAN+rVV10": 2.77, "PBEsol": 2.65, "HSE06": 2.9, "DD-PBE0": 3.06}, "methods_spread_percent_of_r²SCAN's": 14, "methods_agree_on_the_cells'_order": true, "rates": {"about": "log₁₀ of the rate a second of such a move, from each method's mean barrier, with an assumed prefactor of 10¹³ a second, no field, and the film and the charge unchanged. An error of 0.2 eV is 1.5 powers of ten at 400 °C.", "100 °C": {"r²SCAN": -25.2, "r²SCAN+rVV10": -24.4, "PBEsol": -22.8, "HSE06": -26.2, "DD-PBE0": -28.3, "r²SCAN's_slowest_and_fastest_cells": [-31.3, -20.5]}, "400 °C": {"r²SCAN": -8.2, "r²SCAN+rVV10": -7.7, "PBEsol": -6.8, "HSE06": -8.7, "DD-PBE0": -9.9, "r²SCAN's_slowest_and_fastest_cells": [-11.5, -5.5]}}, "by_cell": {"cell 1": {"search": "11 paths that a learned potential proposed, 148 pulls (18 of them drawing together atoms of the film that had lost a bond) and 10 bands met 169 sites and 37 converged saddles, in 11,257 force calls, of which the last 3,822 gained little or nothing.", "barrier_eV": {"r²SCAN": 2.73, "r²SCAN+rVV10": 2.7, "PBEsol": 2.53, "HSE06": 2.73, "DD-PBE0": 2.94}, "r²SCAN": {"lowest_site": {"film's_bonds_changed": {"broken": {"C–H": 2}}, "neighbours_Å": "H 1.52, H 1.54, C 2.02, C 2.02", "guest's_Bader_charge_e": 1.43, "cell's_moment_μB": 0, "film's_strain_energy_eV": 10.1, "atoms_within_3.6_Å_of_the_guest_xyz": "H 0.74 -0.01 -1.33; H 1.09 -0.05 1.09; C -0.89 1.80 0.23; C -1.01 -1.74 0.22; H -0.51 2.17 1.18; H -0.86 -2.02 1.26; H -1.97 1.64 0.37; H -2.07 -1.55 0.09; O -1.97 -0.01 -2.40; Si -0.47 -3.05 -1.01; Si -0.64 3.08 -1.13; O 1.16 -3.02 -1.09; H 3.20 1.23 -0.66; O 0.89 3.02 -1.65"}, "highest_top": {"distance_from_the_lowest_site_Å": 3.1, "film's_bonds_changed_since_then": {"made": {"C–H": 2}}, "neighbours_Å": "H 1.72, O 2.37", "guest's_Bader_charge_e": 0.24, "cell's_moment_μB": 0.0, "guest's_Hirshfeld_moment_μB": 0.07, "highest_filled_level": {"over_the_film's_valence_edge_eV": 3.8, "share_on_the_guest": 0.47}, "lowest_empty_level": {"over_the_film's_valence_edge_eV": 5.14, "share_on_the_guest": 0.49}, "film's_strain_energy_eV": 1.07, "atoms_within_3.6_Å_of_the_guest_xyz": "H -0.71 1.56 0.17; O -1.57 -0.48 1.70; C -0.32 1.92 1.37; H 0.69 2.26 1.50; H 1.82 -1.68 1.46; Si -0.94 0.74 2.63; H -0.97 2.80 1.26; H -1.30 -3.02 0.29; O 1.02 -3.09 -1.23; Si -2.83 -1.50 1.43; H -1.30 2.67 -1.98; H 0.66 -2.86 2.04; C 1.65 -2.75 1.61; H -2.16 -2.34 -1.68"}, "hops": [{"top_eV": 2.38, "neighbours_at_the_top_Å": "H 1.52, H 1.54, C 1.99", "next_site_eV": 0.48, "neighbours_there_Å": "H 1.57, C 2.04, O 2.25", "guest_moves_Å": 2.0, "film's_largest_move_Å": 2.7, "lesser_sites_passed": 3}, {"top_eV": 2.73, "neighbours_at_the_top_Å": "H 1.72, O 2.37", "next_site_eV": 0.38, "neighbours_there_Å": "H 1.59, C 2.03, O 2.35", "guest_moves_Å": 2.4, "film's_largest_move_Å": 2.7, "lesser_sites_passed": 3}, {"top_eV": 0.6, "neighbours_at_the_top_Å": "H 1.61, C 1.99", "next_site_eV": 0.35, "neighbours_there_Å": "H 1.59, C 2.03, O 2.31", "guest_moves_Å": 3.5, "film's_largest_move_Å": 4.1, "lesser_sites_passed": 2}, {"top_eV": 2.68, "neighbours_at_the_top_Å": "H 1.72, O 2.30", "next_site_eV": 2.02, "neighbours_there_Å": "O 2.35", "guest_moves_Å": 2.2, "film's_largest_move_Å": 2.2, "lesser_sites_passed": 1}, {"top_eV": 2.12, "neighbours_at_the_top_Å": "none (the nearest is H at 2.21)", "next_site_eV": 2.02, "neighbours_there_Å": "O 2.43, O 2.44", "guest_moves_Å": 3.8, "film's_largest_move_Å": 0.9, "lesser_sites_passed": 1}], "film's_bonds_changed_at_the_end": {"made": {"C–H": 2}}, "lasting_change_in_the_film_eV": 0.0}}, "cell 2": {"search": "13 paths that a learned potential proposed, 208 pulls (8 of them drawing together atoms of the film that had lost a bond) and 15 bands met 190 sites and 37 converged saddles, in 14,943 force calls, of which the last 4,003 gained little or nothing.", "barrier_eV": {"r²SCAN": 2.48, "r²SCAN+rVV10": 2.44, "PBEsol": 2.38, "HSE06": 2.54, "DD-PBE0": 2.58}, "r²SCAN": {"lowest_site": {"film's_bonds_changed": {"broken": {"C–H": 1}}, "neighbours_Å": "H 1.59, C 2.04, O 2.31", "guest's_Bader_charge_e": 0.85, "cell's_moment_μB": 0, "highest_filled_level": {"over_the_film's_valence_edge_eV": 1.83, "share_on_the_guest": 0.48}, "lowest_empty_level": {"over_the_film's_valence_edge_eV": 5.64, "share_on_the_guest": 0.44}, "film's_strain_energy_eV": 4.83, "atoms_within_3.6_Å_of_the_guest_xyz": "H -0.31 1.50 -0.43; C 1.64 0.53 1.09; O 1.73 0.01 -1.53; H -1.66 1.22 1.46; H 1.85 -0.20 1.86; H 1.57 1.52 1.52; Si 2.81 0.37 -0.30; H -1.48 -0.25 2.46; H 0.17 -2.84 -0.78; H -2.53 0.16 -1.84; C -2.04 0.68 2.34; H -1.31 1.02 -2.75; H -0.48 -1.18 -3.09"}, "highest_top": {"distance_from_the_lowest_site_Å": 10.0, "film's_bonds_changed_since_then": {"made": {"C–H": 1}}, "neighbours_Å": "H 1.98", "guest's_Bader_charge_e": 0.11, "cell's_moment_μB": 0.0, "guest's_Hirshfeld_moment_μB": 0.02, "highest_filled_level": {"over_the_film's_valence_edge_eV": 3.73, "share_on_the_guest": 0.53}, "lowest_empty_level": {"over_the_film's_valence_edge_eV": 5.23, "share_on_the_guest": 0.43}, "film's_strain_energy_eV": 0.47, "atoms_within_3.6_Å_of_the_guest_xyz": "H 0.01 0.04 -1.98; H 1.54 -1.71 0.91; H -1.48 -2.05 0.26; C 1.02 0.40 -2.35; H 0.54 -2.51 -0.35; H -2.12 1.17 0.97; H 1.39 1.30 -1.85; H -1.53 2.16 -0.38; H 1.75 -0.39 -2.21; H -1.58 -0.15 2.42; H 2.21 0.49 1.80; C 1.50 -2.53 0.18; C -2.00 2.19 0.61; H -0.24 -1.21 2.89; H 2.30 -2.34 -0.54; O 0.42 2.80 2.03; C -1.07 -0.61 3.27; H 3.34 1.24 0.26"}, "hops": [{"top_eV": 0.29, "neighbours_at_the_top_Å": "H 1.58, C 1.99", "next_site_eV": 0.12, "neighbours_there_Å": "H 1.59, C 1.99", "guest_moves_Å": 2.3, "film's_largest_move_Å": 3.1}, {"top_eV": 2.45, "neighbours_at_the_top_Å": "H 1.73", "next_site_eV": 1.38, "neighbours_there_Å": "none (the nearest is H at 2.21)", "guest_moves_Å": 3.0, "film's_largest_move_Å": 1.9, "lesser_sites_passed": 2}, {"top_eV": 1.43, "top_is": "the highest point of a pull or a band, as no saddle converged", "neighbours_at_the_top_Å": "H 2.10", "next_site_eV": 1.48, "neighbours_there_Å": "O 2.27", "guest_moves_Å": 1.2, "film's_largest_move_Å": 0.8}, {"top_eV": 2.48, "neighbours_at_the_top_Å": "H 1.98", "next_site_eV": 2.09, "neighbours_there_Å": "none (the nearest is H at 2.25)", "guest_moves_Å": 5.8, "film's_largest_move_Å": 1.8, "lesser_sites_passed": 1}], "film's_bonds_changed_at_the_end": {"made": {"C–H": 1}}, "lasting_change_in_the_film_eV": 0.0}}, "cell 3": {"search": "10 paths that a learned potential proposed, 456 pulls (64 of them drawing together atoms of the film that had lost a bond) and 21 bands met 314 sites and 55 converged saddles, in 29,679 force calls, of which the last 8,116 gained little or nothing.", "barrier_eV": {"r²SCAN": 3.28, "r²SCAN+rVV10": 3.17, "PBEsol": 3.03, "HSE06": 3.44, "DD-PBE0": 3.66}, "r²SCAN": {"lowest_site": {"film's_bonds_changed": {"broken": {"C–H": 2}}, "neighbours_Å": "H 1.53, H 1.53, C 1.96, C 1.97", "guest's_Bader_charge_e": 1.47, "cell's_moment_μB": 0, "film's_strain_energy_eV": 9.71, "atoms_within_3.6_Å_of_the_guest_xyz": "H -1.32 0.31 -0.71; H 0.78 -0.96 -0.90; C 1.03 1.65 0.28; C -0.40 -0.85 1.73; H 0.62 2.10 1.19; H 2.05 1.34 0.53; H -0.62 -0.04 2.43; H -1.32 -1.43 1.62; Si 0.92 -1.94 2.42; O 2.36 -1.34 1.94; Si 1.07 3.02 -0.95; H 3.16 -0.68 -0.95; H -2.80 1.91 -0.95"}, "highest_top": {"distance_from_the_lowest_site_Å": 5.7, "film's_bonds_changed_since_then": {"made": {"C–H": 2}}, "neighbours_Å": "H 1.72, O 2.25", "guest's_Bader_charge_e": 0.26, "cell's_moment_μB": 0, "highest_filled_level": {"over_the_film's_valence_edge_eV": 3.7, "share_on_the_guest": 0.49}, "lowest_empty_level": {"over_the_film's_valence_edge_eV": 5.38, "share_on_the_guest": 0.52}, "film's_strain_energy_eV": 1.31, "atoms_within_3.6_Å_of_the_guest_xyz": "H -1.01 -0.93 1.04; O -1.03 1.81 0.84; C -2.03 -1.28 0.34; H -1.74 -2.26 -0.03; H 2.94 0.00 0.75; Si -3.01 -0.40 -0.94; Si -0.06 2.51 2.01; H -2.61 -1.41 1.27; O -2.87 1.23 -0.94; H 0.77 2.43 -2.08; O 1.38 2.71 1.31; Si -2.45 2.37 0.13; H -0.95 -1.15 3.08; H -0.16 0.39 -3.57"}, "hops": [{"top_eV": 2.58, "neighbours_at_the_top_Å": "H 1.52, H 1.54, C 1.97", "next_site_eV": 1.08, "neighbours_there_Å": "H 1.60, C 2.03, O 2.31", "guest_moves_Å": 2.3, "film's_largest_move_Å": 4.1, "lesser_sites_passed": 2}, {"top_eV": 1.66, "neighbours_at_the_top_Å": "H 1.59, C 2.01", "next_site_eV": 1.24, "neighbours_there_Å": "H 1.59, C 2.02, O 2.34", "guest_moves_Å": 4.1, "film's_largest_move_Å": 5.2, "lesser_sites_passed": 6}, {"top_eV": 1.97, "top_is": "the highest point of a pull or a band, as no saddle converged", "neighbours_at_the_top_Å": "H 1.57, C 2.29, O 2.45", "next_site_eV": 1.15, "neighbours_there_Å": "H 1.59, C 2.03, O 2.28", "guest_moves_Å": 0.2, "film's_largest_move_Å": 2.0, "lesser_sites_passed": 1}, {"top_eV": 3.28, "neighbours_at_the_top_Å": "H 1.72, O 2.25", "next_site_eV": 2.8, "neighbours_there_Å": "O 2.37", "guest_moves_Å": 1.1, "film's_largest_move_Å": 3.9, "lesser_sites_passed": 4}, {"top_eV": 2.91, "neighbours_at_the_top_Å": "O 2.38", "next_site_eV": 2.08, "neighbours_there_Å": "O 1.82, Si 2.49", "guest_moves_Å": 2.5, "film's_largest_move_Å": 2.4, "lesser_sites_passed": 1}, {"top_eV": 3.03, "top_is": "the highest point of a pull or a band, as no saddle converged", "neighbours_at_the_top_Å": "O 1.89, Si 2.47", "next_site_eV": 2.56, "neighbours_there_Å": "O 1.82, Si 2.39, O 2.40", "guest_moves_Å": 2.1, "film's_largest_move_Å": 2.0}], "film's_bonds_changed_at_the_end": {"broken": {"Si–O": 1}, "made": {"C–H": 2}}, "lasting_change_in_the_film_eV": 0.17}}}, "doubts": ["Some of these results are doubtful; see the notes after them."], "notes_on_the_results": {"doubts": ["In the single step over the highest top in cell 3, one of the film's atoms moves 1.9 Å, and the guest only 0.4 Å. That may be what frees the guest, or a lower chain may avoid it."]}, "run_times": ["further relaxations at one charge, in r²SCAN at the searches' cutoff, in our DFT code, 3 runs (144 atoms): 1,897 to 2,256 s each on 8 vCPUs (Intel Xeon).", "a stretch of the search for hops, in r²SCAN at the searches' cutoff, in our DFT code, 11 runs (144 atoms): 998 to 9,323 s each on 16 vCPUs (AMD EPYC, AMD EPYC 9755, Intel Xeon, Intel Xeon Platinum 8488C).", "searches for saddles and their ends with a learned potential, and not DFT, 6 runs (144 atoms): 441 to 1,142 s each on one shared H100.", "saddles from proposed paths, in r²SCAN at the searches' cutoff, in our DFT code, 3 runs (144 atoms): 4,469 to 9,022 s each on 8 vCPUs (AMD EPYC, Intel Xeon).", "single points in r²SCAN, with the search for lower states, in our DFT code, 10 runs (143 to 144 atoms): 88 to 995 s each on 8 vCPUs (AMD EPYC, AMD EPYC 9755, Intel Xeon, Intel Xeon 6975P-C).", "single points in r²SCAN, then r²SCAN+rVV10, then PBEsol, with the search for lower states, in our DFT code, 8 runs (144 atoms): 145 to 1,059 s each on 8 vCPUs (AMD EPYC 9755, Intel Xeon, Intel Xeon 6975P-C).", "single points in HSE06, then DD-PBE0, with the search for lower states, in our DFT code, 8 runs (144 atoms): 30 to 62 s each on one H100.", "relaxations of the film with the guest taken out, in r²SCAN at the searches' cutoff, in our DFT code, 3 runs (143 atoms): 169 to 980 s each on 4 vCPUs (AMD EPYC 9755, Intel Xeon).", "a stretch of the search for hops, in r²SCAN at the searches' cutoff, in our DFT code (144 atoms): 481 s on one H100."]}